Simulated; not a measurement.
{"material": "amorphous Y₅₄Hf₄₆ oxide", "nominal_atomic_percent": {"Hf": 16.85, "O": 63.37, "Y": 19.78}, "how_its_cells_were_made": "The learned potential PET-MAD-S 1.6 cooled 6 melts of about 101 atoms (starting temperature 4400 to 4500 K) at 96 to 300 K/ps, with its pressure corrected to DFT's, to 45% of their starting temperature, and then to 300 K in a few ps. VASP, in r²SCAN+rVV10 without spin, then relaxed each glass's atoms and volume at 0 K. Springs kept the hot anions from pairing. So fast a quench leaves more disorder than a real glass has, and the composition may really crystallise or unmix.", "cell": "Number 2 of 6. One cell's values scatter about the glass's.", "atoms_in_the_cell": {"Hf": 17, "O": 64, "Y": 20}, "structure": {"method": "A learned potential's quench, last relaxed in r²SCAN+rVV10 by our DFT code.", "cubic_cell_side_angstrom": 11.167, "positions_angstrom": {"Hf": [[3.57, 8.52, 10.17], [8.94, 10.66, 2.67], [3.45, 1.58, 4.38], [0.03, 8.61, 1.91], [3.08, 6.98, 2.06], [4.85, 8.3, 4.57], [0.63, 7.06, 10.16], [1.05, 1.34, 7.12], [9.24, 9.04, 10.76], [10.93, 6.38, 4.91], [0.37, 9.21, 7.69], [6.72, 9.52, 8.85], [8.2, 6.95, 3.22], [5.87, 6.4, 7.59], [6.65, 1.49, 2.4], [9.32, 6.87, 7.58], [7.25, 3.58, 8.36]], "O": [[2.64, 11.06, 3.62], [0.26, 6.94, 8.16], [8.69, 1.38, 2.02], [5.42, 6.75, 5.71], [5.46, 2.72, 8.55], [1.58, 7.98, 3.03], [7.22, 6.61, 1.54], [10.16, 5.3, 6.49], [3.95, 3.56, 5.09], [9.02, 7.28, 5.34], [4.64, 9.76, 0.14], [6.94, 2.68, 4.13], [8.8, 5.06, 8.64], [4.33, 1.1, 6.2], [5.63, 9.76, 5.74], [2.67, 0.7, 0.23], [9.32, 7.34, 9.59], [0.25, 2.02, 10.29], [4.29, 6.99, 0.38], [4.98, 8.04, 8.72], [5.19, 0.78, 3.6], [6.91, 10.67, 2.03], [2.36, 9.55, 8.87], [4.4, 6.35, 3.39], [10.56, 4.53, 3.98], [5.42, 1.61, 0.89], [1.69, 4.17, 7.64], [7.37, 7.82, 7.64], [6.87, 8.31, 3.78], [0.12, 3.1, 1.77], [6.86, 4.8, 6.67], [11.1, 9.07, 9.74], [1.82, 8.3, 0.42], [3.24, 8.56, 5.74], [1.48, 10.61, 6.46], [10.28, 6.98, 3.03], [10.51, 2.37, 7.22], [8.2, 10.99, 4.49], [8.99, 4.45, 0.64], [6.28, 5.3, 9.42], [8.36, 10.53, 9.77], [1.69, 2.11, 5.37], [5.18, 10.75, 8.82], [1.64, 5.67, 5.06], [9.65, 8.99, 7.28], [4.12, 5.36, 7.76], [4.25, 8.86, 2.68], [2.9, 2.52, 2.67], [10.69, 9.84, 3.46], [7.21, 8.39, 10.56], [7.47, 10.71, 7.31], [2.64, 1.33, 8.32], [1.95, 5.31, 1.92], [7.7, 5.24, 3.99], [11.09, 0.01, 8.29], [0.6, 7.98, 5.96], [3.46, 3.37, 10.39], [8.45, 2.46, 9.56], [10.49, 7.28, 0.57], [10.59, 10.34, 0.77], [7.83, 2.32, 6.83], [8.79, 8.83, 1.72], [0.39, 5.1, 10.52], [2.55, 6.78, 9.45]], "Y": [[1.54, 3.87, 3.85], [7.91, 9.17, 5.75], [6.21, 8.61, 1.39], [6.49, 0.89, 5.65], [2.21, 6.3, 7.05], [9.03, 0.85, 8.17], [5.59, 4.85, 4.52], [0.94, 11.06, 10.3], [3.77, 10.32, 7.15], [3.66, 3.16, 7.28], [10.78, 5.19, 1.6], [4.46, 1.36, 10.04], [1.93, 2.82, 0.64], [9.64, 2.43, 0.37], [8.74, 3.8, 5.24], [3.95, 11.01, 1.84], [10.92, 4.07, 8.59], [4.11, 5.3, 10.04], [7.96, 6.0, 10.7], [1.51, 9.52, 4.57]]}}, "density": {"method": "The volume that VASP's r²SCAN+rVV10 gave after the learned potential's quench.", "known_error": "It was 4% from the measured density (root mean square) in 45 oxide glasses and dense films.", "g_per_cm3": 6.96}, "thermal_conductivity": {"method": "Calculated by the harmonic theory of Allen and Feldman, in r²SCAN+rVV10 without spin, by our plane-wave PAW DFT code. That relaxed the cell's atoms again at its volume, to 0.003 eV/Å, and found its force constants by perturbation theory, at 500 eV and Γ. They were interpolated to 4×4×4 wavevectors, with the long-ranged forces of the Born charges. A mode's diffusivity sums its couplings to the others by the heat flux, and we gave that sum's delta function a Gaussian's standard deviation of 1 meV, which is four spacings of the lower half of the modes. The modes have Bose–Einstein statistics, and the structure is frozen at every temperature. Anharmonicity, the long free paths of sound waves, any electrons' heat and a film's interfaces are left out.", "known_error": "It usually reads low, and it failed its check on films. For about 55 bulk oxide glasses at room temperature, it gave a median 0.8 of the measured value, and 0.65 to 1.1 for eight in ten. About a quarter of those were measured as diffusivities, which we multiplied by our own heat capacities. For 19 oxide and nitride films the median was 0.8 too, but that range was 0.5 to 1.6, and it predicted the changes between one laboratory's films no better than assuming none. In–Zn and In–Ga–Zn oxides read 0.45 to 0.75, and no oxide of Hf or Zr could be checked. Other temperatures are nearly unchecked, and the cold values can be much lower still, as Si₃N₄'s was at 100 K.", "at_300_k_w_per_m_k": 0.83, "along_x_y_and_z_at_300_k_w_per_m_k": [0.848, 0.79, 0.853], "by_temperature_w_per_m_k": {"100 K": 0.428, "150 K": 0.587, "200 K": 0.699, "250 K": 0.777, "300 K": 0.83, "400 K": 0.895, "500 K": 0.93, "600 K": 0.951}}, "dielectric_response": {"method": "Perturbation theory in r²SCAN+rVV10 by our DFT code, on a shifted 2×2×2 mesh, with the ions' part from the harmonic modes at Γ. One soft mode can dominate that part in a cell.", "known_error": "These weren't themselves checked against measurements. In 356 oxide cells both constants were a median 2% above those of a method in VASP, whose static constant erred by about 25% against measured oxides. That one was 1.6 to 1.8 times too high for five of nine films with much La or Zr, and only 0.4 to 0.6 of the four highest measured constants, those of Nb₂O₅, SrTa₂O₆, LaLuO₃ and a bismuth borate.", "electronic_dielectric_constant": 4.01, "static_dielectric_constant": 19.5, "mean_born_charges_e": {"Hf": 4.7, "O": -2.44, "Y": 3.82}}, "notes_on_the_results": {"remarks": ["1 of the 6 melts showed Bragg peaks at first, and ended amorphous only when cooled again, faster."]}, "run_times": ["r²SCAN+rVV10 relaxation, perturbation theory with a field and Allen–Feldman sums in our DFT code (101 atoms): 749 s on 16 vCPUs (AMD EPYC)."]}